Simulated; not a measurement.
{"property": "migration barrier of a dopant or an impurity", "host": "BAs", "host_structure": "zinc-blende", "guest": "Fe", "defect": "interstitial Fe", "charge": 0, "unpaired_electrons": 2, "choice_of_charge": "A rough first look in r²SCAN tried the charges +3, +2, +1 and 0, and set aside +3, for which it had no lowest form that held its carriers. This one was taken as the lowest of the rest over part of the gap. It needn't be the stable one at a given Fermi level.", "definition": "The highest point of the lowest path that was found on which the guest can travel without end in at least one direction, counted from the defect's lowest form (a form is a relaxed local minimum), at a fixed charge and spin. As for diffusion in equilibrium, the path needn't pass through that form, though a guest that starts there has to get out of it first. The guest may take a host atom's site while that atom stays beside it (within 3.3 Å for the lowest form, unless the path has a lower one, and about 4.7 Å on the way, or 0.3 Å more in the larger cell). It leaves out the energy to form the defect, and any trapping at others.", "method": "Plane-wave PAW DFT in our DFT code, on the host's r²SCAN lattice, with the supercell fixed and all atoms free. Forms were relaxed from many starts and joined by climbing-image elastic bands, in r²SCAN at 420 eV, in 64 sites with 2×2×2 k-points. The search then went on from its low forms and hops in 216 sites with one mean-value k-point. In all it took 45 relaxations and 14 bands in r²SCAN. r²SCAN's barrier is from single points on the deciding structures, at 520 eV with 2×2×2 k-points. HSE06's adds to each of those the change from r²SCAN to HSE06 in the 64-site cell, where both relaxed the forms and the bands. HSE06 had no search of its own. The number of unpaired electrons was held, and a path on which it changes could be lower. There is no zero-point, thermal, spin–orbit or added dispersion term.", "known_errors": "Against measured barriers of interstitials, r²SCAN missed 13 in covalent semiconductors, mostly silicon, by 0.11 eV on average (at worst 0.75 too low); 5 of H, Li and He in TiO₂, SnO₂ and In₂O₃ by 0.42 eV on average (at worst 1.15 too low); and 10 loosely measured ones, most in nitrides, by 0.43 eV on average (at worst 1.15 too low). HSE06 did about as well. None was of a halogen or in HfO₂, ZrO₂ or Al₂O₃, and a measured barrier can include trapping or be along a harder direction. The search can miss a lower form or path. A second one, with other random starts and twice the effort, moved 3 of 97 barriers by over 0.1 eV. VASP, on the same structures, came within 0.02 eV of 18 r²SCAN barriers of closed-shell defects in hosts with a gap, on average, and 0.11 at worst.", "migration_barrier_eV": {"r2SCAN": 2.07, "HSE06": 2.06}, "r2SCAN_barrier_is_for_travel": "in all three dimensions", "directions": {"about": "These are r²SCAN's as relaxed, and those by extent count from form A. Directions and planes are in the conventional cell, and stand for their equivalents, which together may span more dimensions than one path does. All but the lowest had a lighter search, and so are upper bounds.", "r2SCAN_barriers_by_extent_of_travel_eV": {"in all three dimensions": 2.07}}, "path": {"about": "Structures and energies here are r²SCAN's as relaxed, before the final single points, and energies count from form A. A letter stands for all of a form's copies by symmetry, and a hop may be taken either way. Up to five of the lowest forms are listed, with those on the path. Other atoms than those named may lie well off their sites.", "forms": {"A": {"r2SCAN_energy_eV": 0.0, "is": "Fe between the sites. Nearest to the guest are 4 B at 2.10 to 2.11 Å and 6 As at 2.47 to 2.48 Å."}, "B": {"r2SCAN_energy_eV": 1.44, "is": "Fe between the sites. Nearest to the guest are 4 As at 2.21 to 2.22 Å and 6 B at 2.41 to 2.42 Å."}, "C": {"r2SCAN_energy_eV": 2.31, "is": "Fe on a site of B, with a displaced B atom 1.8 Å from it. Nearest to the guest are 1 B at 1.80 Å and 3 As at 2.23 to 2.24 Å."}}, "hops": [{"hop": 1, "between": ["A", "B"], "largest_moves": "Fe by 2.1 Å", "r2SCAN_energies_along_it_eV": [0.0, 0.66, 1.7, 2.07, 1.44], "is_the_highest": true, "its_moments_or_occupations_change_on_the_way": true}], "a_sequence_of_hops_that_repeats": [1, 1], "at_the_highest_saddle": "Nearest to the guest are 3 B at 2.15 Å, 3 As at 2.20 Å and 1 As at 2.60 Å."}, "r2SCAN_as_relaxed_by_sites_in_the_supercell_eV": {"64": 2.1, "216": 2.07, "64, for the larger cell's form and saddle": 2.1}, "structures": {"about": "The cells are the host's r²SCAN ones. The atoms are those within 4.5 Å of the guest, in Å from it, as r²SCAN relaxed them. The saddle needn't lie beside the lowest form.", "space_group": "F-43m (216)", "conventional_cell_ang": [[4.784, 0.0, 0.0], [0.0, 4.784, 0.0], [0.0, 0.0, 4.784]], "supercell_ang": [[0.0, -14.351, 0.0], [-14.351, 0.0, 0.0], [0.0, 0.0, -14.351]], "lowest_form": ["Fe 0.00 0.00 0.00", "B -1.21 1.21 -1.21", "B 1.22 1.21 1.22", "B -1.21 -1.22 1.22", "B 1.22 -1.22 -1.21", "As 0.00 2.47 0.00", "As -2.47 0.00 0.00", "As 0.00 0.00 -2.47", "As 0.00 0.00 2.48", "As 2.48 0.00 0.00", "As 0.00 -2.48 0.00", "B -1.21 3.60 1.22", "B -3.60 1.21 1.22", "B 1.22 3.60 -1.21", "B -3.60 -1.22 -1.21", "B 1.22 1.21 -3.61", "B -1.21 -1.22 -3.61", "B -1.21 1.21 3.61", "B 3.61 1.21 -1.21", "B -1.21 -3.61 -1.21", "B 1.22 -1.22 3.61", "B 3.61 -1.22 1.21", "B 1.22 -3.61 1.21", "As -2.39 2.39 2.40", "As -2.39 2.39 -2.40", "As 2.40 2.39 -2.39", "As -2.39 -2.40 -2.39", "As 2.40 2.39 2.40", "As 2.40 -2.40 2.40", "As -2.39 -2.40 2.40", "As 2.40 -2.40 -2.40"], "highest_saddle": ["Fe 0.00 0.00 0.00", "B 2.10 -0.33 -0.33", "B -0.33 -0.33 2.10", "B -0.33 2.10 -0.33", "As -1.74 0.96 0.95", "As 0.95 0.96 -1.74", "As 0.96 -1.74 0.96", "As -1.50 -1.50 -1.50", "B -2.78 -0.31 -0.31", "B -0.31 -0.31 -2.78", "B -0.31 -2.78 -0.31", "As 0.87 0.87 3.27", "As 3.27 0.87 0.87", "As 0.87 3.27 0.87", "B 2.06 2.06 2.06", "As 3.26 -1.52 -1.52", "As -1.52 -1.52 3.26", "As -1.52 3.26 -1.52", "B -2.79 2.16 2.15", "B 2.15 2.16 -2.79", "B 2.16 -2.79 2.16", "As -3.93 -1.53 0.88", "As -1.53 -3.93 0.88", "As 0.88 -3.93 -1.53", "As 0.88 -1.53 -3.93", "As -1.53 0.88 -3.93", "As -3.93 0.88 -1.53", "B -2.72 -2.72 2.07", "B 2.07 -2.72 -2.72", "B -2.72 2.07 -2.72"]}, "warnings_in_any_run_including_those_set_aside": {"cutoff_below_recommended": "The cutoff of 420 eV is below the recommended 500 eV.", "changed_orbitals": "An atom's p, d or f electrons moved to other orbitals or atoms between two SCF runs.", "neb_electronic_states": "The barrier may be based on energies from two different electronic states.", "neb_end_point": "The first end point is at least 1.433 eV higher than another geometry on the same side of the energy maximum, so the barrier from this end point is underestimated."}, "run_times": ["a first look at one charge, with several r²SCAN relaxations side by side, in our DFT code (65 atoms): 760 s on 16 vCPUs (AMD EPYC).", "a stretch of the search, which is many r²SCAN relaxations and elastic bands, in our DFT code, 2 runs (65 atoms): 3,610 to 6,345 s each on 16 vCPUs (AMD EPYC).", "r²SCAN single point, in our DFT code, 4 runs (65 atoms): 21 to 56 s each on 16 vCPUs (AMD EPYC).", "a stretch of the search, which is many r²SCAN relaxations and elastic bands, in our DFT code (217 atoms): 2,664 s on 32 vCPUs (AMD EPYC).", "r²SCAN single point, at the higher cutoff and on the finer mesh, in our DFT code, 2 runs (217 atoms): 410 to 431 s each on 16 vCPUs (AMD EPYC).", "relaxations in r²SCAN and then in HSE06, in our DFT code (65 atoms): 338 s on 16 vCPUs (AMD EPYC).", "elastic bands in r²SCAN and then in HSE06, with their ends' relaxations, in our DFT code (65 atoms): 1,237 s on 16 vCPUs (AMD EPYC).", "elastic bands in r²SCAN and then in HSE06, with their ends' relaxations, in our DFT code (65 atoms): 1,267 s on 32 vCPUs (AMD EPYC).", "HSE06 single point, in our DFT code (65 atoms): 329 s on 16 vCPUs (AMD EPYC)."]}